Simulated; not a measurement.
{"formula": "Y3Fe5O12", "space_group": "Ia-3d", "property": "the elastic constants, and the bulk, shear and Young's moduli, in HSE06+D3", "method": {"name": "small strains in HSE06, starting from the crystal as relaxed in HSE06+D3", "program": "dft", "run_in": "HSE06+D3", "as_run": ["The DFT code strained the relaxed crystal in HSE06+D3. Its stresses aren't corrected for its coarse k-mesh, since we make no such correction for a magnetic insulator."], "in_general": "The crystal is relaxed in HSE06, with D3 dispersion if its ground state is in HSE06+D3 or has layers, chains or molecules, and strained slightly along each independent direction, in its magnetic order. Each cell's atoms are relaxed on a coarse k-mesh, and r²SCAN's change of stress on a fine one corrects for that, except in magnetic, correlated or nearly gapless insulators. The moduli are Hill's means at 0 K. The DFT code relaxes the crystal and each strained cell's atoms, and gives the stresses. Our own scripts combine them and fit the constants."}, "notes": ["The DFT code strained the relaxed crystal in HSE06+D3. Its stresses aren't corrected for its coarse k-mesh, since we make no such correction for a magnetic insulator."], "values": {"bulk_modulus_in_HSE06+D3_in_GPa": 173, "shear_modulus_in_HSE06+D3_in_GPa": 81, "Young's_modulus_in_HSE06+D3_in_GPa": 209}, "structure": {"cell": {"a": 12.287}, "sites": [["Y", "24c", 0.125, 0, 0.25], ["Fe", "16a", 0, 0, 0], ["Fe", "24d", 0.375, 0, 0.25], ["O", "96h", 0.0271, 0.0571, 0.6506]], "relaxed_in": "HSE06+D3", "starting_structure": "a measured one from the Crystallography Open Database"}, "notes_on_the_results": {"notes": ["Elastic constants in GPa (atoms relaxed under strains of about 1%): C₁₁ = 282, C₁₂ = 118, C₄₄ = 79.4.", "A polycrystal, by Hill's mean: bulk modulus 173 GPa, shear modulus 80.6 GPa, Young's modulus 209 GPa, Poisson's ratio 0.30."]}, "run_times": {"this_calculation": ["HSE06+D3 relaxation in a fixed cell for the elastic constants, 3 runs (80 atoms, 2 k-points, spin-polarised): from 17 min (3 steps) to 30 min (8 steps) on 32 vCPUs (Intel Xeon), summing to 76 min."]}}